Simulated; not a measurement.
{"formula": "V3Fe5B2", "space_group": "P4/mbm", "property": "plasma frequency and Fermi velocity", "method": {"name": "r²SCAN", "program": "The DFT code and BoltzTraP2 26.3.1", "known_error": "In our tests on 28 metals, its plasma frequencies missed the measured ones by 13% in the median and were mostly too high, most of all in the magnets Fe and FeSn, at 1.7 and 2.6 times the measured."}, "notes": ["BoltzTraP2 interpolated the bands from 275 irreducible k-points. The sums over the Fermi surface are at 300 K, without spin–orbit coupling. The plasma frequency is Drude's, unscreened. All electrons are taken to have one mean free path λ, which isn't calculated. Correlations that make electrons heavier are left out.", "These are the figures of the magnetic order that is given, and can change much with that order.", "The remaining notes are on the crystal's structure and ground state.", "r²SCAN puts the magnetic metals Cr, Fe and Co too low in energy beside many of their compounds, so one that has been made can seem unstable, most of all where that element is among its competing phases.", "r²SCAN can give a metal moments that are too large, or that the real one lacks, and can choose the wrong order."], "caution": "Some of these results are doubtful; see the notes after them.", "values": {"plasma_frequency_eV": 2.72, "rms_fermi_velocity_1e5_m_per_s": 2.82, "resistivity_times_mean_free_path_1e-16_ohm_m2": 20.1, "lowest_plasma_frequency_eV": 1.25, "highest_plasma_frequency_eV": 4.37, "resistivity_times_mean_free_path_along_best_axis_1e-16_ohm_m2": 8.31, "resistivity_times_mean_free_path_along_worst_axis_1e-16_ohm_m2": 69.9, "spin_polarisation_of_current_percent": 50}, "structure": {"cell": {"a": 8.363, "c": 2.895}, "sites": [["V", "2a", 0, 0, 0], ["V", "4g", 0.1742, 0.6742, 0], ["Fe", "2c", 0, 0.5, 0.5], ["Fe", "8j", 0.0721, 0.2136, 0.5], ["B", "4g", 0.3778, 0.8778, 0]], "relaxed_in": "r²SCAN", "starting_structure": "a guess, made by putting other elements into a known structure and scaling its cell"}, "ground_state": {"method": "r²SCAN", "program": "dft", "energy_above_hull_meV_per_atom": 249, "magnetic_order": "ferrimagnetic", "kind_of_order_is_decided_in_this_method": false}, "notes_on_the_results": {"notes": ["The plasma frequency is 1.25 eV in the ab plane and 4.37 along c, with a root mean square of 2.72.", "The resistivity times λ is 69.9 × 10⁻¹⁶ Ω m² in the ab plane and 8.31 along c, with a harmonic mean of 20.1.", "The mean plasma frequency is 2.35 eV for the majority spin and 1.37 eV for the minority spin, which add in squares. In these sums the two spins have 0.19 and 0.17 states per eV and atom, with root-mean-square velocities of 3.33 and 2.07 × 10⁵ m/s. With one relaxation time, the current's spin polarisation is 50%, in favour of the majority spin.", "Its free electrons move almost only along one direction. Such a metal often opens a gap by a Peierls distortion, which needs a larger cell or less symmetry than the relaxation allows.", "The remaining notes are on the crystal's structure and ground state.", "The magnetic order is undecided, since the lowest states are too close to rank with confidence."]}, "run_times": {"this_property": ["r²SCAN single point with band energies, 5 runs (20 atoms, 450 k-points, spin-polarised): from 25 s (bands at 120 k-points) to 1.9 min (bands at 320 k-points) on 16 vCPUs, summing to 4.4 min.", "BoltzTraP2, band interpolation and Boltzmann transport, 3 runs (20 atoms, 27 bands): from 9 s (120 irreducible k-points) to 12 s (275 irreducible k-points) on 4 vCPUs (AMD EPYC), summing to 31 s.", "Together these used 73 vCPU-minutes."]}}